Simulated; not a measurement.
{"material": "CuZn(110) on MoB(110) (α-MoB structure)", "family": "metal films on borides", "design": {"metal": "CuZn(110)", "substrate": "MoB(110)"}, "interface": "CuZn(110) on MoB(110) (α-MoB structure)", "metal_structure": "caesium chloride", "model": "A clean film on a clean face, at 0 K. It is strained to a common cell with at least six of its atoms to a layer, and never to a smaller one or a multiple of that, even where the two lattices match, so it usually meets the face at many different sites. The work of adhesion is the work to part them, or twice the metal's surface energy if that is less. The contact angle follows from it by the Young–Dupré equation.", "method": "r²SCAN+rVV10 with PAW at 450 eV, in the DFT code. The learned potential PET-MAD searched for the face's reconstruction and the film's placing, and DFT relaxed the lowest that it found, with the ceramic's lower half held and the film's outer layers rigid. There is no dipole correction. Each material's crystal and surface energy, and an insulator's band edges, were calculated once beforehand, and aren't among this design's timed runs.", "check_against_measurements": {"summary": "The work of adhesion was compared with published wetting, mostly read at second hand (Samsonov 1973, Passerone 2006 and 2007, and others). Nearly all is of liquid drops, whose works were divided by 0.78, the median ratio of the liquids' measured tensions to the calculated surface energies. On 18 pairs, changes were 1.21 J/m² off, against 1.36 for predicting none. All 18 were calculated to wet fully, though 13 were measured at over 90°, perhaps on oxidised faces. Each value is then twice the metal's surface energy, whatever the substrate. With one disputed pair, Cu on TiB₂, the method is no better than predicting no change. The height is unchecked. Those pairs are all on TiB₂, ZrB₂ and HfB₂, so the other borides are unchecked, as are films of Sb, Bi and compounds.", "properties": {"work of adhesion": {"bar": "missed, with an error in a change of 1.21 J/m² where at most 0.45 was allowed, and 55% of signs right where 80% were needed", "least_change_taken_as_resolved": "1.3 J/m²"}}}, "warnings": ["The film is perfectly ordered, and none of its elements is let gather at a face. Its contact angle is only formal."], "caution": "Some of these results are doubtful; see the notes after them.", "work_of_adhesion_J_per_m2": 3.09, "work_to_part_J_per_m2": 3.09, "work_to_part_before_sides_relax_J_per_m2": 4.14, "work_to_part_by_PET_MAD_J_per_m2": 2.67, "given_back_as_sides_relax_J_per_m2": {"film": 0.78, "ceramic": 0.27}, "contact_angle_degrees": 24, "metal_surface_energy_J_per_m2": 1.61, "ceramic_surface_energy_mean_of_both_faces_J_per_m2": 3.14, "first_layer_above_highest_ceramic_atom_angstrom": 1.52, "first_layer_to_nearest_ceramic_atom": {"Cu–Mo": {"least_angstrom": 2.61, "mean_angstrom": 2.72, "film_atoms": 6, "film_atoms_near_the_least": 6, "near_means_within_angstrom": 0.35}, "Cu–B": {"least_angstrom": 2.07, "mean_angstrom": 2.17, "film_atoms": 6, "film_atoms_near_the_least": 6, "near_means_within_angstrom": 0.35}, "Zn–Mo": {"least_angstrom": 2.55, "mean_angstrom": 2.71, "film_atoms": 6, "film_atoms_near_the_least": 6, "near_means_within_angstrom": 0.35}, "Zn–B": {"least_angstrom": 2.14, "mean_angstrom": 2.35, "film_atoms": 6, "film_atoms_near_the_least": 5, "near_means_within_angstrom": 0.35}}, "in_the_top_angstrom_of_a_cell_of_the_bare_face": "4 B and 2 Mo", "area_angstrom2": 74.5, "film_principal_strains": [0.0663, -0.0252], "angle_as_laid_between_film_shortest_in_plane_bond_and_face_shortest_repeat_degrees": 16.5, "k_mesh": [3, 3, 1], "crystals": ["MoB is indexed in I41/amd, with a = 3.111 Å, c = 16.931 Å, as DFT relaxed it. It started from the Crystallography Open Database's entry 9008953, which PET-MAD relaxed first.", "CuZn is indexed in Pm-3m, with a = 2.906 Å, as DFT relaxed it. It started from the Crystallography Open Database's entry 9008814, which PET-MAD relaxed first."], "structure_relaxed_by_PET_MAD": {"cell_angstrom": [[-7.64, -4.259, 0.0], [2.214, -8.517, 0.0], [0.0, 0.0, 26.699]], "elements": ["Mo", "Mo", "Mo", "Mo", "B", "B", "B", "B", "Mo", "Mo", "Mo", "Mo", "B", "B", "B", "B", "Mo", "Mo", "Mo", "Mo", "B", "B", "B", "B", "Mo", "Mo", "Mo", "Mo", "B", "B", "B", "B", "Mo", "Mo", "Mo", "Mo", "B", "B", "B", "B", "Mo", "Mo", "Mo", "Mo", "B", "B", "B", "B", "Mo", "Mo", "Mo", "Mo", "B", "B", "B", "B", "Mo", "Mo", "Mo", "Mo", "B", "B", "B", "B", "Zn", "Zn", "Zn", "Zn", "Zn", "Zn", "Cu", "Cu", "Cu", "Cu", "Cu", "Cu", "Zn", "Zn", "Zn", "Zn", "Zn", "Zn", "Cu", "Cu", "Cu", "Cu", "Cu", "Cu", "Zn", "Zn", "Zn", "Zn", "Zn", "Zn", "Cu", "Cu", "Cu", "Cu", "Cu", "Cu", "Zn", "Zn", "Zn", "Zn", "Zn", "Zn", "Cu", "Cu", "Cu", "Cu", "Cu", "Cu"], "positions_angstrom": [[-2.713, -9.8, 5.65], [-3.82, -5.542, 5.65], [-2.713, -2.976, 5.649], [-1.606, -7.235, 5.649], [-0.396, -9.177, 5.5], [-1.502, -4.918, 5.5], [-5.03, -3.6, 5.5], [-3.923, -7.859, 5.5], [-4.807, -11.476, 6.621], [-5.914, -7.217, 6.621], [-0.62, -1.301, 6.621], [0.487, -5.56, 6.621], [-0.584, -3.583, 6.202], [0.523, -7.842, 6.202], [-4.84, -9.194, 6.207], [-5.947, -4.935, 6.207], [-4.369, -3.427, 7.715], [-3.262, -7.685, 7.715], [-1.057, -9.35, 7.715], [-2.164, -5.091, 7.715], [-1.995, -2.796, 7.713], [-0.888, -7.054, 7.713], [-3.433, -9.981, 7.712], [-4.539, -5.722, 7.712], [-5.387, -9.356, 8.771], [-6.494, -5.098, 8.771], [-0.039, -3.42, 8.771], [1.068, -7.679, 8.771], [-1.274, -1.468, 8.771], [-0.167, -5.726, 8.771], [-4.153, -11.309, 8.771], [-5.26, -7.05, 8.771], [-2.745, -9.808, 9.916], [-3.854, -5.548, 9.914], [-2.685, -2.963, 9.92], [-1.579, -7.221, 9.912], [-0.339, -9.182, 9.919], [-1.446, -4.92, 9.923], [-5.088, -3.595, 9.928], [-3.98, -7.856, 9.926], [-4.858, -11.486, 10.976], [-5.965, -7.23, 10.968], [-0.56, -1.291, 10.966], [0.549, -5.549, 10.963], [-0.72, -3.6, 10.973], [0.386, -7.857, 10.96], [-4.705, -9.183, 10.99], [-5.819, -4.921, 10.99], [-4.426, -3.427, 12.12], [-3.3, -7.688, 12.113], [-1.009, -9.343, 12.085], [-2.126, -5.087, 12.095], [-2.012, -2.786, 12.157], [-0.909, -7.038, 12.136], [-3.434, -10.002, 12.153], [-4.539, -5.736, 12.138], [-5.387, -9.359, 13.122], [-6.514, -5.113, 13.125], [-0.006, -3.43, 13.077], [1.076, -7.682, 13.06], [-1.225, -1.477, 13.163], [-0.115, -5.728, 13.145], [-4.209, -11.322, 13.215], [-5.272, -7.049, 13.159], [-2.668, -9.78, 14.231], [-5.27, -11.753, 15.261], [-3.826, -15.796, 15.157], [-7.999, -13.192, 15.071], [-6.998, -17.434, 14.965], [-9.279, -18.263, 14.247], [-3.723, -7.817, 14.939], [-7.048, -9.903, 15.09], [-2.862, -12.063, 14.977], [-9.179, -11.306, 14.143], [-5.944, -14.463, 15.125], [-8.178, -15.548, 14.155], [-4.241, -9.483, 16.792], [-6.681, -10.928, 17.211], [-4.388, -14.361, 17.104], [-9.488, -12.25, 16.925], [-6.928, -15.838, 17.015], [-1.639, -13.014, 16.963], [-9.367, -14.762, 16.736], [-3.98, -11.956, 17.225], [-1.998, -15.462, 17.136], [-6.81, -13.387, 17.201], [-4.43, -16.958, 17.178], [-6.833, -18.368, 17.156], [-3.088, -11.0, 19.144], [-5.635, -12.42, 19.144], [-3.255, -15.968, 19.144], [-8.181, -13.839, 19.144], [-5.801, -17.388, 19.144], [-8.348, -18.808, 19.144], [-3.005, -8.516, 19.144], [-5.551, -9.935, 19.144], [-3.171, -13.484, 19.144], [-8.098, -11.355, 19.144], [-5.718, -14.904, 19.144], [-8.265, -16.323, 19.144], [-4.278, -9.226, 21.199], [-6.825, -10.645, 21.199], [-4.445, -14.194, 21.199], [-9.371, -12.065, 21.199], [-6.991, -15.614, 21.199], [-1.898, -12.774, 21.199], [-9.455, -14.549, 21.199], [-4.361, -11.71, 21.199], [-1.981, -15.259, 21.199], [-6.908, -13.129, 21.199], [-4.528, -16.678, 21.199], [-7.074, -18.098, 21.199]]}, "structure_relaxed_by_DFT": {"cell_angstrom": [[-7.64, -4.259, 0.0], [2.214, -8.517, 0.0], [0.0, 0.0, 26.699]], "elements": ["Mo", "Mo", "Mo", "Mo", "B", "B", "B", "B", "Mo", "Mo", "Mo", "Mo", "B", "B", "B", "B", "Mo", "Mo", "Mo", "Mo", "B", "B", "B", "B", "Mo", "Mo", "Mo", "Mo", "B", "B", "B", "B", "Mo", "Mo", "Mo", "Mo", "B", "B", "B", "B", "Mo", "Mo", "Mo", "Mo", "B", "B", "B", "B", "Mo", "Mo", "Mo", "Mo", "B", "B", "B", "B", "Mo", "Mo", "Mo", "Mo", "B", "B", "B", "B", "Zn", "Zn", "Zn", "Zn", "Zn", "Zn", "Cu", "Cu", "Cu", "Cu", "Cu", "Cu", "Zn", "Zn", "Zn", "Zn", "Zn", "Zn", "Cu", "Cu", "Cu", "Cu", "Cu", "Cu", "Zn", "Zn", "Zn", "Zn", "Zn", "Zn", "Cu", "Cu", "Cu", "Cu", "Cu", "Cu", "Zn", "Zn", "Zn", "Zn", "Zn", "Zn", "Cu", "Cu", "Cu", "Cu", "Cu", "Cu"], "positions_angstrom": [[-2.713, -9.8, 5.65], [-3.82, -5.542, 5.65], [-2.713, -2.976, 5.649], [-1.606, -7.235, 5.649], [-0.396, -9.177, 5.5], [-1.502, -4.918, 5.5], [-5.03, -3.6, 5.5], [-3.923, -7.859, 5.5], [-4.807, -11.476, 6.621], [-5.914, -7.217, 6.621], [-0.62, -1.301, 6.621], [0.487, -5.56, 6.621], [-0.584, -3.583, 6.202], [0.523, -7.842, 6.202], [-4.84, -9.194, 6.207], [-5.947, -4.935, 6.207], [-4.369, -3.427, 7.715], [-3.262, -7.685, 7.715], [-1.057, -9.35, 7.715], [-2.164, -5.091, 7.715], [-1.995, -2.796, 7.713], [-0.888, -7.054, 7.713], [-3.433, -9.981, 7.712], [-4.539, -5.722, 7.712], [-5.387, -9.356, 8.771], [-6.494, -5.098, 8.771], [-0.039, -3.42, 8.771], [1.068, -7.679, 8.771], [-1.274, -1.468, 8.771], [-0.167, -5.726, 8.771], [-4.153, -11.309, 8.771], [-5.26, -7.05, 8.771], [-2.735, -9.808, 9.903], [-3.848, -5.545, 9.904], [-2.692, -2.967, 9.908], [-1.583, -7.224, 9.897], [-0.338, -9.18, 9.907], [-1.447, -4.918, 9.907], [-5.089, -3.6, 9.909], [-3.98, -7.858, 9.904], [-4.844, -11.481, 10.973], [-5.95, -7.227, 10.97], [-0.571, -1.294, 10.964], [0.541, -5.557, 10.951], [-0.715, -3.592, 10.957], [0.386, -7.852, 10.955], [-4.704, -9.186, 10.97], [-5.82, -4.928, 10.982], [-4.452, -3.406, 12.084], [-3.312, -7.667, 12.066], [-0.994, -9.361, 12.07], [-2.1, -5.094, 12.072], [-2.003, -2.797, 12.14], [-0.896, -7.044, 12.12], [-3.426, -9.981, 12.138], [-4.53, -5.713, 12.134], [-5.382, -9.336, 13.1], [-6.536, -5.109, 13.118], [0.022, -3.426, 13.05], [1.101, -7.668, 13.044], [-1.245, -1.486, 13.168], [-0.117, -5.726, 13.143], [-4.204, -11.305, 13.229], [-5.226, -7.019, 13.164], [-2.679, -9.744, 14.221], [-5.428, -12.167, 15.325], [-3.791, -15.829, 15.136], [-7.992, -13.262, 14.972], [-6.927, -17.454, 14.922], [-9.274, -18.163, 14.247], [-3.702, -7.742, 14.842], [-6.982, -9.974, 15.061], [-2.966, -12.007, 14.928], [-9.16, -11.329, 14.118], [-5.976, -14.676, 15.122], [-8.221, -15.625, 14.138], [-4.354, -9.482, 16.592], [-6.671, -10.949, 17.177], [-4.403, -14.332, 17.046], [-9.504, -12.275, 16.85], [-7.026, -15.878, 17.002], [-1.683, -13.024, 16.899], [-9.416, -14.759, 16.675], [-4.013, -11.903, 17.175], [-2.009, -15.478, 17.073], [-6.866, -13.432, 17.13], [-4.527, -16.956, 17.098], [-6.843, -18.416, 17.095], [-3.111, -11.022, 19.071], [-5.658, -12.442, 19.071], [-3.278, -15.99, 19.071], [-8.204, -13.861, 19.071], [-5.824, -17.41, 19.071], [-8.371, -18.83, 19.071], [-3.028, -8.538, 19.071], [-5.574, -9.957, 19.071], [-3.194, -13.506, 19.071], [-8.121, -11.377, 19.071], [-5.741, -14.926, 19.071], [-8.288, -16.345, 19.071], [-4.301, -9.248, 21.126], [-6.848, -10.667, 21.126], [-4.468, -14.216, 21.126], [-9.394, -12.087, 21.126], [-7.014, -15.636, 21.126], [-1.921, -12.796, 21.126], [-9.478, -14.571, 21.126], [-4.384, -11.732, 21.126], [-2.004, -15.281, 21.126], [-6.931, -13.151, 21.126], [-4.551, -16.7, 21.126], [-7.097, -18.12, 21.126]]}, "notes_on_the_results": {"warnings": ["The first layer's atoms have moved sideways against one another by 0.8 Å in rms, so that layer has turned or rearranged under the rest of the film, and the results are for that structure. In PET-MAD this placing takes 2.67 J/m² to part, against a median of 2.52 for all 16."]}, "run_times": ["search of a film's placings with PET-MAD (112 atoms): 154 s on 16 vCPUs (AMD EPYC).", "r²SCAN+rVV10 relaxation of a slab, 6 runs (48 to 112 atoms): 62 to 905 s each on 16 vCPUs (Intel Xeon)."]}